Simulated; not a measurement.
{"formula": "Mn2PtSb6", "space_group": "P-31m", "property": "plasma frequency and Fermi velocity", "method": {"name": "r²SCAN", "program": "The DFT code and BoltzTraP2 26.3.1", "known_error": "In our tests on 28 metals, its plasma frequencies missed the measured ones by 13% in the median and were mostly too high, most of all in the magnets Fe and FeSn, at 1.7 and 2.6 times the measured."}, "notes": ["BoltzTraP2 interpolated the bands from 1163 irreducible k-points. The sums over the Fermi surface are at 300 K, without spin–orbit coupling. The plasma frequency is Drude's, unscreened. All electrons are taken to have one mean free path λ, which isn't calculated. Correlations that make electrons heavier are left out.", "These are the figures of the magnetic order that is given, and can change much with that order.", "The remaining notes are on the crystal's structure and ground state.", "r²SCAN can give a metal moments that are too large, or that the real one lacks, and can choose the wrong order."], "structure": {"cell": {"a": 6.813, "c": 5.404}, "sites": [["Mn", "2c", "1/3", "2/3", 0], ["Pt", "1b", 0, 0, 0.5], ["Sb", "6k", 0.3595, 0, 0.283]], "relaxed_in": "r²SCAN", "starting_structure": "a calculated one from the Alexandria database"}, "values": {"plasma_frequency_eV": 2.46, "rms_fermi_velocity_1e5_m_per_s": 4.22, "resistivity_times_mean_free_path_1e-16_ohm_m2": 36.0, "lowest_plasma_frequency_eV": 2.34, "highest_plasma_frequency_eV": 2.69, "resistivity_times_mean_free_path_along_best_axis_1e-16_ohm_m2": 31.2, "resistivity_times_mean_free_path_along_worst_axis_1e-16_ohm_m2": 39.0}, "ground_state": {"method": "r²SCAN", "program": "dft", "energy_above_hull_meV_per_atom": 137, "magnetic_order": "antiferromagnetic"}, "notes_on_the_results": {"notes": ["The plasma frequency is 2.34 eV in the ab plane and 2.69 along c, with a root mean square of 2.46. On their own k-mesh, these sums have 0.31 states per eV and atom at the Fermi level.", "The resistivity times λ is 39.0 × 10⁻¹⁶ Ω m² in the ab plane and 31.2 along c, with a harmonic mean of 36.0."]}, "run_times": {"this_property": ["r²SCAN single point with band energies, 11 runs (18 atoms, 320 k-points, spin-polarised): from 23 s (bands at 32 k-points) to 2.7 min (bands at 320 k-points) on 16 vCPUs, summing to 16 min.", "BoltzTraP2, band interpolation and Boltzmann transport, 5 runs (18 atoms, 14 bands): from 3 s (32 irreducible k-points) to 12 s (1,163 irreducible k-points) on 4 vCPUs (Intel Xeon), summing to 27 s.", "Together these used 4.2 vCPU-hours."]}}